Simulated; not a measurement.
{"formula": "Ac2SbH3", "space_group": "C2/m", "property": "spin–orbit splittings at the band edges", "method": {"name": "r²SCAN with spin–orbit coupling", "program": "dft", "known_error": "In our tests on 11 semiconductors with no atom heavier than tellurium, r²SCAN's split-off energies were typically 5% under the measured ones (in Carrier and Wei, arXiv:cond-mat/0403409), while its gaps are usually too narrow, and its spin splittings have had only one test against measurement (Sakano et al., arXiv:1205.3005)."}, "notes": ["The bands, and so the gap, were made self-consistent with spin–orbit coupling, with no atom moved.", "The crystal has an inversion, which with time reversal keeps every level twofold, so no band's spins are split.", "Coordinates of k are in the reciprocal axes of the conventional cell.", "The remaining notes are on the crystal's structure and ground state.", "The gap in r²SCAN is typically 20 to 30% too narrow, by our tests."], "structure": {"cell": {"a": 16.527, "b": 4.324, "c": 7.854, "beta": 114.92}, "sites": [["Ac", "4i", 0.0276, 0, 0.2627], ["Ac", "4i", 0.2946, 0, 0.3047], ["Sb", "4i", 0.3689, 0, 0.9525], ["H", "4i", 0.0946, 0, 0.6211], ["H", "4i", 0.1935, 0, 0.4788], ["H", "4i", 0.4362, 0, 0.5808]], "relaxed_in": "r²SCAN", "starting_structure": "a calculated one from the Alexandria database"}, "values": {"r²SCAN_gap_without_the_coupling_eV": 1.23, "r²SCAN_gap_with_the_coupling_eV": 1.14, "valence_top_at": "near k = (0, 0.06, 0)", "conduction_bottom_at": "near k = (0.99, 0.24, 0)", "valence_spin_splitting_meV": 0, "valence_spin_splitting_coefficient_α_eV_Å": 0, "conduction_spin_splitting_meV": 0, "conduction_spin_splitting_coefficient_α_eV_Å": 0}, "ground_state": {"method": "r²SCAN", "program": "dft", "energy_above_hull_meV_per_atom": 21, "magnetic_order": "none"}, "notes_on_the_results": {"notes": ["Without the coupling, neither edge is a threefold level that lies clear of the other bands, so no split-off energy is given."]}, "run_times": {"this_property": ["r²SCAN+SOC single point with band energies (12 atoms, 48 k-points, with a search for the band edges over many further k-points): 8.6 min on 16 vCPUs (Intel Xeon)."]}}